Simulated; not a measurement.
{"material": "amorphous SiO₂/largely crystalline HfO₂ with an oxide layer of 75% La and 25% Tc", "family": "dipole layers between amorphous silica and largely crystalline hafnia", "design": {"dopant": "La", "codopant": "Tc", "share": 25}, "added_cations_1e14_per_cm2": {"La": 5.44, "Tc": 1.81}, "method": "Learned potentials made this structure. NEP89 quenched the two films, and PET-MAD relaxed them, and then, with every mass set to 25 u, melted the middle of the stack at 5000 K, held it at 3200 K for 4.5 ps, cooled it to 1400 K in 9 ps and then to 100 K, and relaxed it. r²SCAN at 500 eV (PAW, Γ point, dipole correction) then relaxed it for up to 12 steps, towards 0.12 eV/Å. Atoms tagged 0 stayed where the potentials put them, and those tagged 2 moved as one body. The undoped stacks' and crystalline oxides' values were calculated beforehand in the DFT code, with the same PAW files. A threshold shift is the vacuum step of a blank, which is the same stack with a layer of HfO₂, less this stack's. In trials with Tc alone, no chain of bonds joined the silica to the hafnia in 8 of 11 cells. The shift of such a cell is that of two separate faces with the oxide between them, and not of a bonded gate stack.", "check_against_measurements": "This method missed its check: for six elements, differences between mean shifts were 0.32 V off, where 0.25 was allowed and predicting no change gives 0.44. That supports a large change's direction, and not its size. The other quantities are unchecked. No measured shift was compared for Tc.", "limits": "There is no silicon channel, gate metal or fixed charge, and the layer was put at the interface by hand. The potentials have no explicit long-range electrostatics. PET-MAD's energies favour large dipoles more than r²SCAN's do, so it probably exaggerates differences between layers. The slab's free faces can set its gap. The melt's height is fixed by an assumed volume for each oxide, which the added thickness mostly repeats.", "note": "This is one small glass. Its step scatters from glass to glass by 0.6 to 1.2 V, depending on the layer, so only the mean of many is a prediction. A state's shares are as the DFT code divides it among the atoms, and another division would give other shares.", "zero_of_the_shifts": "The blank only adds HfO₂ to HfO₂, which should shift nothing, yet its vacuum step lies 0.26 ± 0.05 V from that of the stack with no layer, for an unknown cause. So the zero of these shifts is unsure by about that much, and those from the blank were mostly more negative than the measured ones.", "threshold_shift_of_all_cells_V": {"mean": -0.511, "standard_error": 0.071, "cells": 113, "mean_from_the_stack_with_no_layer": -0.247}, "r2SCAN": {"vacuum_step_hafnia_less_silica_eV": -0.61, "slab_gap_eV": 1.361, "highest_filled_state_shares": {"O": 0.96, "Si": 0.0, "Hf": 0.04, "La": 0.0, "Tc": 0.0}, "lowest_empty_state_shares": {"O": 0.48, "Si": 0.0, "Hf": 0.01, "La": 0.01, "Tc": 0.5}, "threshold_shift_V": -0.915, "largest_force_left_eV_per_angstrom": 0.526, "dopants": {"La": {"effective_coordination_number": 5.23, "oxygen_bond_angstrom": 2.401, "share_of_its_oxygens_on_Si": 0.23, "share_of_its_oxygens_on_Hf": 0.67}, "Tc": {"effective_coordination_number": 4.4, "oxygen_bond_angstrom": 1.763, "share_of_its_oxygens_on_Si": 0.0, "share_of_its_oxygens_on_Hf": 0.44}}, "Si_O_Si_bridges": 44, "oxygens_on_one_Si": 8, "O_O_bonds": 0}, "structure_from_the_learned_potentials": {"cell_angstrom": [10.5, 10.5, 30.0], "elements": "O Si Si O O O Si O O O O Si O Si Si O Si Si O O O Si Si O O O O O O O O O Si O O O Si Si O O O Si O O O O Si O Si O Si O O O O Si O O Si Si O O Si Si O O Si O Si O O O Hf O O Hf O O Hf O O O Hf Hf Hf O O Hf O O Hf O O Hf O O O Hf O O O O O O Hf Hf O O O O O O O O O O O Hf Hf O O O O O O Hf Hf O O Hf O O Hf Hf Hf O O O O Hf O Hf Hf Hf La O O La La La O Tc O O O O O O La O Tc O La O O O O O", "tags": "110111100111101011111011101101111001010000000011000001100111110010010000122122112221122122111222111111122111211212221221112122122211222221111221111111111111111111111111", "positions_angstrom": [[1.752, 3.091, 9.773], [1.713, 8.065, 9.266], [0.545, 3.571, 8.707], [4.304, 6.313, 16.636], [10.009, 4.199, 9.864], [3.781, 3.819, 20.341], [5.776, 0.975, 11.875], [4.433, 6.752, 5.12], [5.133, 9.379, 5.616], [8.617, 9.129, 10.169], [4.84, 5.543, 9.374], [9.798, 4.183, 11.469], [6.831, 7.336, 11.697], [8.955, 9.348, 6.756], [5.902, 8.568, 11.387], [5.259, 4.156, 5.176], [9.344, 7.745, 10.488], [9.278, 6.534, 13.181], [2.129, 7.503, 12.603], [5.056, 0.932, 10.406], [9.482, 1.009, 10.54], [8.358, 6.497, 8.01], [2.916, 8.714, 11.878], [7.118, 1.858, 11.821], [0.88, 4.398, 11.965], [4.256, 7.725, 7.557], [8.646, 6.586, 9.6], [8.804, 5.27, 12.176], [6.817, 6.023, 7.934], [1.4, 10.202, 16.697], [9.566, 7.678, 12.083], [4.407, 8.079, 11.793], [5.87, 0.074, 9.286], [9.848, 2.943, 7.732], [9.446, 10.3, 7.97], [6.207, 9.931, 12.299], [4.066, 5.213, 5.554], [2.159, 3.46, 11.337], [5.896, 3.523, 7.586], [5.955, 1.586, 5.66], [10.474, 4.151, 5.443], [6.244, 3.152, 6.04], [1.408, 8.662, 7.793], [2.59, 8.597, 5.552], [10.284, 9.016, 5.831], [8.441, 7.936, 7.33], [8.713, 1.433, 11.952], [3.244, 4.566, 11.844], [6.064, 0.06, 6.274], [7.864, 3.404, 5.854], [1.165, 8.214, 6.26], [2.559, 4.74, 5.106], [1.379, 4.453, 7.609], [7.353, 0.685, 9.235], [2.896, 10.101, 12.708], [1.242, 4.994, 6.058], [0.971, 6.608, 6.089], [2.527, 6.659, 9.156], [3.148, 1.14, 13.207], [8.801, 0.047, 9.437], [5.847, 9.043, 9.82], [6.848, 4.179, 9.954], [9.262, 3.897, 6.518], [3.867, 6.323, 8.347], [2.445, 9.037, 10.337], [5.434, 0.229, 7.774], [4.122, 8.143, 5.959], [0.324, 7.683, 9.901], [6.134, 4.733, 8.647], [9.126, 5.378, 7.16], [7.634, 10.082, 6.117], [3.843, 5.244, 7.153], [2.481, 5.013, 16.978], [5.594, 7.681, 23.077], [5.593, 10.404, 22.884], [5.578, 0.303, 20.751], [9.093, 7.68, 23.076], [7.345, 5.194, 24.838], [2.0, 5.674, 13.309], [3.782, 1.186, 21.296], [9.096, 10.404, 22.884], [0.343, 2.754, 24.888], [9.093, 3.901, 24.465], [8.942, 0.034, 20.66], [5.619, 4.777, 15.84], [3.842, 5.195, 24.839], [9.092, 2.43, 23.076], [2.226, 4.98, 20.803], [3.843, 8.003, 24.891], [7.343, 2.753, 24.894], [7.477, 7.608, 19.607], [0.36, 0.76, 21.141], [0.7, 5.757, 17.031], [9.095, 9.15, 24.467], [0.344, 8.003, 24.89], [0.344, 10.445, 24.841], [2.554, 5.982, 18.937], [0.55, 2.317, 18.742], [7.363, 1.273, 21.265], [9.954, 8.201, 16.607], [8.737, 6.198, 18.731], [6.715, 6.348, 16.444], [9.321, 8.76, 19.85], [0.342, 5.195, 24.839], [2.094, 3.9, 24.465], [5.194, 3.328, 19.124], [3.6, 6.487, 21.262], [9.211, 1.277, 19.046], [7.343, 10.443, 24.841], [2.732, 4.956, 14.973], [0.138, 9.45, 14.281], [9.095, 5.154, 22.881], [1.945, 3.108, 17.427], [2.094, 10.403, 22.884], [5.594, 5.155, 22.883], [5.594, 2.43, 23.078], [2.056, 0.974, 18.979], [5.594, 3.901, 24.466], [7.343, 6.566, 23.365], [5.502, 8.623, 15.32], [7.162, 3.484, 19.145], [5.249, 1.375, 18.944], [2.094, 2.429, 23.076], [6.954, 8.56, 17.524], [3.844, 2.754, 24.892], [3.843, 1.314, 23.367], [8.003, 2.234, 17.528], [7.344, 8.002, 24.893], [2.093, 5.154, 22.882], [2.094, 9.15, 24.466], [0.443, 6.154, 21.099], [7.0, 9.471, 20.272], [0.343, 6.565, 23.364], [5.594, 9.151, 24.467], [0.342, 1.315, 23.366], [2.093, 7.681, 23.074], [3.843, 10.444, 24.842], [2.92, 1.292, 14.778], [5.615, 6.976, 19.013], [2.262, 10.441, 20.716], [9.713, 3.188, 17.389], [7.343, 1.315, 23.367], [3.843, 6.566, 23.365], [3.813, 7.608, 19.657], [7.925, 9.609, 14.71], [8.792, 0.383, 13.131], [0.106, 5.944, 13.946], [8.835, 4.616, 20.616], [3.376, 1.23, 16.986], [5.937, 5.191, 11.784], [4.228, 9.318, 20.585], [5.501, 7.827, 16.85], [7.265, 3.717, 16.308], [9.444, 2.832, 12.234], [8.339, 7.028, 14.369], [5.652, 4.736, 13.953], [2.052, 7.791, 15.48], [7.812, 0.716, 16.31], [9.014, 5.49, 16.356], [7.522, 6.473, 21.196], [0.8, 8.902, 15.742], [0.671, 3.69, 20.105], [0.378, 7.284, 18.977], [2.27, 2.106, 12.206], [1.975, 8.694, 19.773], [4.72, 1.553, 12.93], [4.513, 3.653, 17.257], [4.162, 8.701, 17.676]]}, "structure_after_r2SCAN": {"cell_angstrom": [10.5, 10.5, 30.0], "elements": "O Si Si O O O Si O O O O Si O Si Si O Si Si O O O Si Si O O O O O O O O O Si O O O Si Si O O O Si O O O O Si O Si O Si O O O O Si O O Si Si O O Si Si O O Si O Si O O O Hf O O Hf O O Hf O O O Hf Hf Hf O O Hf O O Hf O O Hf O O O Hf O O O O O O Hf Hf O O O O O O O O O O O Hf Hf O O O O O O Hf Hf O O Hf O O Hf Hf Hf O O O O Hf O Hf Hf Hf La O O La La La O Tc O O O O O O La O Tc O La O O O O O", "tags": "110111100111101011111011101101111001010000000011000001100111110010010000122122112221122122111222111111122111211212221221112122122211222221111221111111111111111111111111", "positions_angstrom": [[1.772, 3.002, 9.671], [1.749, 8.076, 9.26], [0.545, 3.571, 8.707], [3.918, 6.468, 16.448], [10.03, 4.115, 9.895], [3.39, 3.921, 20.166], [5.88, 0.937, 11.867], [4.433, 6.752, 5.12], [5.133, 9.379, 5.616], [8.577, 9.106, 10.152], [4.851, 5.556, 9.366], [9.876, 4.033, 11.498], [7.044, 7.343, 11.514], [8.955, 9.348, 6.756], [6.049, 8.535, 11.272], [5.259, 4.156, 5.176], [9.358, 7.753, 10.496], [9.357, 6.418, 13.111], [2.32, 7.394, 12.503], [5.134, 0.953, 10.412], [9.548, 0.912, 10.593], [8.358, 6.497, 8.01], [3.121, 8.6, 11.79], [7.242, 1.774, 11.847], [0.978, 4.199, 11.932], [4.256, 7.725, 7.557], [8.802, 6.559, 9.553], [8.887, 5.151, 12.128], [6.817, 6.023, 7.934], [1.224, 10.404, 16.339], [9.597, 7.622, 12.079], [4.599, 7.915, 11.687], [5.923, 0.112, 9.267], [9.848, 2.943, 7.732], [9.446, 10.3, 7.97], [6.283, 9.869, 12.232], [4.066, 5.213, 5.554], [2.248, 3.324, 11.212], [5.896, 3.523, 7.586], [5.955, 1.586, 5.66], [10.474, 4.151, 5.443], [6.244, 3.152, 6.04], [1.408, 8.662, 7.793], [2.59, 8.597, 5.552], [10.284, 9.016, 5.831], [8.441, 7.936, 7.33], [8.812, 1.304, 12.039], [3.315, 4.454, 11.677], [6.064, 0.06, 6.274], [7.864, 3.404, 5.854], [1.165, 8.214, 6.26], [2.559, 4.74, 5.106], [1.379, 4.453, 7.609], [7.405, 0.722, 9.219], [3.175, 9.972, 12.632], [1.242, 4.994, 6.058], [0.971, 6.608, 6.089], [2.491, 6.624, 9.122], [3.266, 1.04, 13.075], [8.829, 0.029, 9.449], [5.9, 9.067, 9.742], [6.859, 4.161, 9.932], [9.262, 3.897, 6.518], [3.867, 6.323, 8.347], [2.649, 8.975, 10.268], [5.434, 0.229, 7.774], [4.122, 8.143, 5.959], [0.37, 7.883, 9.986], [6.134, 4.733, 8.647], [9.126, 5.378, 7.16], [7.634, 10.082, 6.117], [3.843, 5.244, 7.153], [2.027, 5.028, 16.782], [5.258, 7.791, 22.728], [5.256, 10.514, 22.534], [5.257, 0.374, 20.422], [8.757, 7.79, 22.726], [7.009, 5.305, 24.489], [2.118, 5.558, 13.143], [3.466, 1.284, 20.923], [8.76, 10.514, 22.535], [0.007, 2.864, 24.539], [8.757, 4.012, 24.116], [8.593, 0.067, 20.366], [5.06, 4.803, 15.63], [3.506, 5.305, 24.489], [8.755, 2.54, 22.726], [1.819, 5.1, 20.476], [3.506, 8.113, 24.541], [7.007, 2.863, 24.545], [7.137, 7.688, 19.261], [0.022, 0.852, 20.791], [0.247, 5.759, 16.72], [8.759, 9.261, 24.118], [0.008, 8.113, 24.541], [0.008, 10.556, 24.492], [2.164, 6.068, 18.6], [0.128, 2.344, 18.448], [7.027, 1.343, 20.929], [9.685, 8.575, 16.014], [8.388, 6.285, 18.391], [6.285, 6.284, 16.195], [8.973, 8.814, 19.505], [0.006, 5.306, 24.489], [1.758, 4.011, 24.116], [4.835, 3.482, 18.984], [3.237, 6.611, 20.903], [8.826, 1.27, 18.762], [7.007, 10.554, 24.492], [2.804, 4.86, 14.862], [0.625, 9.492, 13.739], [8.759, 5.265, 22.532], [1.426, 3.141, 17.062], [1.758, 10.514, 22.534], [5.258, 5.265, 22.533], [5.258, 2.54, 22.729], [1.72, 1.094, 18.688], [5.258, 4.012, 24.116], [7.007, 6.676, 23.016], [5.25, 8.538, 14.966], [6.791, 3.678, 19.014], [5.088, 1.533, 18.609], [1.758, 2.539, 22.727], [6.728, 8.543, 17.12], [3.507, 2.864, 24.542], [3.507, 1.425, 23.017], [7.445, 2.191, 17.406], [7.008, 8.113, 24.543], [1.756, 5.265, 22.533], [1.758, 9.261, 24.117], [0.094, 6.293, 20.723], [6.662, 9.551, 19.917], [0.006, 6.675, 23.015], [5.258, 9.261, 24.118], [0.006, 1.425, 23.016], [1.757, 7.791, 22.725], [3.507, 10.555, 24.493], [2.862, 1.288, 14.586], [5.256, 7.117, 18.67], [1.935, 10.525, 20.382], [9.158, 3.186, 17.18], [7.006, 1.425, 23.018], [3.507, 6.676, 23.015], [3.44, 7.713, 19.316], [7.626, 9.553, 14.707], [8.867, 0.261, 13.223], [0.262, 5.911, 13.751], [8.535, 4.719, 20.289], [3.119, 1.375, 16.807], [5.981, 5.276, 11.713], [3.873, 9.405, 20.251], [5.167, 7.868, 16.557], [6.58, 3.588, 16.202], [9.548, 2.708, 12.321], [8.308, 6.769, 14.25], [5.381, 4.807, 13.77], [1.837, 7.778, 15.564], [7.3, 0.716, 16.144], [8.503, 5.318, 16.19], [7.167, 6.587, 20.853], [0.742, 9.072, 15.356], [0.315, 3.762, 19.759], [0.012, 7.423, 18.532], [2.436, 1.925, 11.975], [1.642, 8.819, 19.335], [4.847, 1.488, 12.953], [3.979, 3.809, 17.215], [3.956, 8.915, 17.34]]}, "run_times": ["melt and quench of 2 cells with the learned potential PET-MAD, 64 runs (168 atoms): 2,134 to 11,784 s each on 4 vCPUs (AMD EPYC, Intel Xeon).", "r²SCAN relaxation, 128 runs (168 atoms): 155 to 1,141 s each on 16 vCPUs (AMD EPYC, Intel Xeon).", "HSE06 single point, 4 runs (168 atoms): 984 to 2,833 s each on 16 vCPUs (AMD EPYC, Intel Xeon)."]}